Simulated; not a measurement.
{"formula": "AsP", "space_group": "P3m1", "property": "electric field gradients and quadrupole couplings", "method": {"name": "r²SCAN+rVV10", "program": "dft", "known_error": "In our tests on 74 crystals, 83 quadrupole couplings of various elements lay typically 10% from the measured ones, and within 25% four times in five, though small ones can be far off."}, "notes": ["The gradients are for atoms at rest. Vzz is the tensor's principal value of largest size. A coupling is the size of eQVzz/h, for the isotope's tabulated quadrupole moment Q (Stone, IAEA, INDC(NDS)-0833, 2021)."], "caution": "Some of these results are doubtful; see the notes after them.", "values": {"sites": {"As": {"Vzz_1e21_V_per_m2": -12.3, "asymmetry": 0.0, "Vzz_axis": "along c", "isotope": "75As", "quadrupole_coupling_size_MHz": 92.7, "highest_NQR_line_MHz": 46.3}, "P": {"Vzz_1e21_V_per_m2": -5.6, "asymmetry": 0.0}}}, "structure": {"cell": {"a": 3.438, "c": 4.575}, "sites": [["As", "1a", 0, 0, 0], ["P", "1b", "1/3", "2/3", 0.2841]], "relaxed_in": "r²SCAN+rVV10", "starting_structure": "a calculated one from the Alexandria database"}, "ground_state": {"method": "r²SCAN+rVV10", "program": "dft", "energy_above_hull_meV_per_atom": 66, "magnetic_order": "none"}, "notes_on_the_results": {"notes": ["By Löwdin's projections, As's p orbital along the axis of Vzz holds 1.20 electrons, and the two across it 0.95 each on average. These counts move charge from anions to cations, so they compare only between sites with like neighbours, and to about 0.03 electron. In our tests such counts followed large changes of a gradient, but not always those of about 10%.", "At P, a coarser mesh of k-points may change the gradient by up to a quarter, or by 0.04 × 10²¹ V/m² where it is small.", "The remaining notes are on the crystal's structure and ground state.", "Another structure of this formula, one from the Materials Project in space group C2/m, lies 41 meV per atom below the crystal.", "The ground state's bands, in r²SCAN+rVV10, touch or overlap only slightly, and that functional can close a real gap."]}, "run_times": {"this_property": ["r²SCAN+rVV10 single point with electric field gradients (2 atoms, 23,958 k-points): 21 s on 16 vCPUs (Intel Xeon).", "r²SCAN+rVV10 single point with electric field gradients (2 atoms, 9,216 k-points): 32 s on 4 vCPUs (Intel Xeon).", "r²SCAN+rVV10 single point (2 atoms, 5,445 k-points): 31 s on 4 vCPUs (Intel Xeon).", "Together these used 9.8 vCPU-minutes."]}}